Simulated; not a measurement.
{"formula": "CuNbS2", "space_group": "P6_3/mmc", "property": "electric field gradients and quadrupole couplings", "method": {"name": "r²SCAN", "program": "dft", "known_error": "In our tests on 74 crystals, 83 quadrupole couplings of various elements lay typically 10% from the measured ones, and within 25% four times in five, though small ones can be far off."}, "notes": ["The gradients are for atoms at rest. Vzz is the tensor's principal value of largest size. A coupling is the size of eQVzz/h, for the isotope's tabulated quadrupole moment Q (Stone, IAEA, INDC(NDS)-0833, 2021).", "The remaining notes are on the crystal's structure and ground state.", "r²SCAN puts Cu's and Ag's filled d levels too high, so such a compound's gap is typically 0.6 to 1.1 eV too narrow, and can close."], "structure": {"cell": {"a": 3.353, "c": 14.755}, "sites": [["Cu", "2a", 0, 0, 0], ["Nb", "2c", "1/3", "2/3", 0.25], ["S", "4e", 0, 0, 0.1451]], "relaxed_in": "r²SCAN", "starting_structure": "a calculated one from the Alexandria database"}, "values": {"sites": {"Cu": {"Vzz_1e21_V_per_m2": -9.37, "asymmetry": 0.0, "Vzz_axis": "along c (towards a neighbouring S)", "isotope": "63Cu", "quadrupole_coupling_size_MHz": 49.8, "highest_NQR_line_MHz": 24.9}, "Nb": {"Vzz_1e21_V_per_m2": -4.9, "asymmetry": 0.0, "isotope": "93Nb", "quadrupole_coupling_size_MHz": 37.9, "highest_NQR_line_MHz": 6.32}, "S": {"Vzz_1e21_V_per_m2": 2.23, "asymmetry": 0.0, "isotope": "33S", "quadrupole_coupling_size_MHz": 3.75, "highest_NQR_line_MHz": 1.87}}}, "ground_state": {"method": "r²SCAN", "program": "dft", "energy_above_hull_meV_per_atom": 86, "magnetic_order": "none"}, "notes_on_the_results": {"notes": ["By Löwdin's projections, Cu's d orbitals hold 9.78 electrons, and dxy + dx²−y² − (dxz + dyz)/2 − dz² is +0.17, with z along the axis of Vzz. These counts move charge from anions to cations, so they compare only between sites with like neighbours, and to about 0.03 electron. A positive imbalance makes Vzz more positive, but uneven p orbitals, which aren't counted, often outweigh it."]}, "run_times": {"this_property": ["r²SCAN single point with electric field gradients (8 atoms, 363 k-points): 8 s on 4 vCPUs (AMD EPYC).", "r²SCAN single point (8 atoms, 363 k-points): 9 s on 4 vCPUs (AMD EPYC).", "Together these used 68 vCPU-seconds."]}}